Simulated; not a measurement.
{"formula": "Zr5Ni", "space_group": "Cm", "property": "electric field gradients and quadrupole couplings", "method": {"name": "r²SCAN", "program": "our DFT code", "known_error": "In our tests on 74 crystals, 83 quadrupole couplings of various elements lay typically 10% from the measured ones, and within 25% four times in five, though small ones can be far off."}, "notes": ["The gradients are for atoms at rest. Vzz is the tensor's principal value of largest size. A coupling is the size of eQVzz/h, for the isotope's tabulated quadrupole moment Q (Stone, IAEA, INDC(NDS)-0833, 2021). A site's number counts its element's sites in the structure's order.", "The gradient at Ni is less sure than the known error says. In our repeats of gradients over 0.3 × 10²¹ V/m² that passed our other checks, our DFT code's and VASP's sizes differed by over a quarter at 17 of 48 sites of Ni and 12 of 44 of Ir, against 4% of all others."], "caution": "Some of these results are doubtful; see the notes after them.", "values": {"sites": {"Zr1": {"Vzz_1e21_V_per_m2": 5.48, "asymmetry": 0.94, "isotope": "91Zr", "quadrupole_coupling_size_MHz": 23.3, "highest_NQR_line_MHz": 6.23}, "Zr2": {"Vzz_1e21_V_per_m2": 5.06, "asymmetry": 0.57, "isotope": "91Zr", "quadrupole_coupling_size_MHz": 21.5, "highest_NQR_line_MHz": 6.12}, "Zr3": {"Vzz_1e21_V_per_m2": 4.22, "asymmetry": 0.09, "isotope": "91Zr", "quadrupole_coupling_size_MHz": 18.0, "highest_NQR_line_MHz": 5.38}, "Zr4": {"Vzz_1e21_V_per_m2": 2.2, "asymmetry": 0.11, "isotope": "91Zr", "quadrupole_coupling_size_MHz": 9.35, "highest_NQR_line_MHz": 2.8}, "Zr5": {"Vzz_1e21_V_per_m2": -3.62, "asymmetry": 0.32, "isotope": "91Zr", "quadrupole_coupling_size_MHz": 15.4, "highest_NQR_line_MHz": 4.54}, "Ni": {"Vzz_1e21_V_per_m2": 4.08, "asymmetry": 0.71, "Vzz_axis": "along b", "isotope": "61Ni", "quadrupole_coupling_size_MHz": 16.0, "highest_NQR_line_MHz": 8.64}}}, "structure": {"cell": {"a": 10.846, "b": 3.216, "c": 7.661, "beta": 108.48}, "sites": [["Zr", "2a", 0, 0, 0], ["Zr", "2a", 0.0416, 0, 0.413], ["Zr", "2a", 0.2973, 0, 0.1538], ["Zr", "2a", 0.3703, 0, 0.6323], ["Zr", "2a", 0.6733, 0, 0.7791], ["Ni", "2a", 0.7271, 0, 0.3775]], "relaxed_in": "r²SCAN", "starting_structure": "a calculated one from the Alexandria database"}, "ground_state": {"method": "r²SCAN", "program": "our DFT code", "energy_above_hull_meV_per_atom": 64, "magnetic_order": "none"}, "notes_on_the_results": {"notes": ["By Löwdin's projections, Ni's d orbitals hold 8.80 electrons, and dxy + dx²−y² − (dxz + dyz)/2 − dz² is 0.00, with z along the axis of Vzz. These counts move charge from anions to cations, so they compare only between sites with like neighbours, and to about 0.03 electron. A positive imbalance makes Vzz more positive, but uneven p orbitals, which aren't counted, often outweigh it.", "At Zr1, Zr2, Zr3, Zr4 and Zr5, a coarser mesh of k-points may change the gradient by up to a quarter, or by 0.04 × 10²¹ V/m² where it is small.", "Where the asymmetry is near 1, Vzz's sign and axis say little."]}, "run_times": {"this_property": ["Our DFT code, r²SCAN single point with electric field gradients, 2 runs (6 atoms): 40 s (1,600 k-points) and 60 s (3,240 k-points) on 16 vCPUs (Intel Xeon).", "Our DFT code, r²SCAN single point (6 atoms, 768 k-points): 43 s on 4 vCPUs (AMD EPYC).", "Together these used 30 vCPU-minutes."]}}